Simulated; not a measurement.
{"film": "amorphous In–Ga–Zn oxide (In:Ga:Zn = 1:2:1)", "defect": "one H in an oxygen vacancy", "method": "Plane-wave PAW DFT in VASP 6.6.1, with the potentials In_d, Ga_d_GW, Zn, O and H, at 450 eV, in a periodic amorphous cell of about 72 metal atoms, made self-consistent at the one k-point (¼, ¼, ¼). Each run begins with a rough one in PBEsol, which in a charged cell gives a BRMIX warning, as it starts from neutral atoms. Every run is a single point at a structure that r²SCAN relaxed in our DFT code, in a cell that a learned potential had quenched. A defect's structure is a minimum from a search about one site. It needn't be the lowest there, nor its charge the stable one. The cell has one defect for about 100 O, and a uniform background cancels any charge. Its O are matched to the perfect film's by the least movement, which also names any vacant site, and a distance from the defect is from the nearest of that site and its H. r²SCAN and LAK are meta-GGAs, and HSE06 is a screened hybrid. A hyperfine coupling, as ESR or ENDOR sees it, is between the cell's one unpaired electron and a nucleus, with the atoms at rest, scalar relativity and no spin–orbit coupling. It has an isotropic (Fermi contact) part and a dipolar one, and its principal values include both. The core's polarisation is included for O, and left out for the metals. The nuclear g-factors are 5.586 for ¹H, −0.758 for ¹⁷O, 1.231 for ¹¹⁵In, 1.344 for ⁶⁹Ga and 0.350 for ⁶⁷Zn, from PySCF's table. An atom's spin is that within its own sphere, so the atoms' spins add up to less than one, and H's small sphere holds only about 37% of a neutral H atom's. The spread is the share of the atoms over which the spin lies, by the participation ratio of their spins' sizes. The pattern's standard deviation is that in field of all the ESR lines together, resolved splittings included, from the couplings of all the cell's In, Ga and H, taken as those isotopes, over all directions, at a g of 2 and in a much greater field. It isn't one line's width, and where one nucleus gives most of it, ESR may see separate lines. In, Ga and Zn count as bonded to O within 2.65, 2.35 and 2.5 Å, and to H within 2.45, 2.2 and 2.25, and H to O within 1.3.", "film's_making": "The film is modelled by 8 cubic, periodic and stoichiometric cells of 171 atoms, with no surface and no hydrogen of their own. A learned potential cooled each from a melt, at 10 K/ps from 1,900 to 700 K, at no pressure. r²SCAN relaxed the cells to zero pressure, though a cube keeps a shear stress of about 1 GPa, and aged them: it put a vacancy (neutral, and +2) or a proton at each O, or a hydride beside each metal atom, relaxed, undid that and relaxed again, and kept any form that was over 0.04 eV lower with no O–O or metal–metal bond. A wider search can still find lower ones. A sputtered or ALD film isn't made so, and its structure may differ.", "known_errors": "Such a form is almost never the stable one, and many sites have none. Of about 2,100, 99% lay over the mean of the two neighbouring charges in HSE06, and a neutral H atom by 1.7 to 3.2 eV. In eight small radicals in r²SCAN, each element's largest principal values were on average within 3% of those of PySCF with all electrons. In another, whose spin lies in a p orbital of O, r²SCAN's isotropic part there was 50% too large, and HSE06's 4%. At a Zn with spin in its d shell, the core's term that is left out can exceed the isotropic coupling. In six defects' cells in r²SCAN, four k-points moved the largest isotropic coupling by at most 3%, though in three the gap closed, so a larger cell, which wasn't tried, might not hold the electron so. LAK's and HSE06's values are at r²SCAN's structure, and would differ at their own. No second code has repeated a film.", "lab_check": "Against the largest principal values at ten nuclei, of interstitial Zn in ZnSe, H in CaF₂, muonium in MgO and the radicals ZnH, GaO and InO, HSE06's median miss was 5%, with eight within 30%, which passes our bars of 15% and three quarters. r²SCAN's was 5%, and LAK's 6%. But the only Ga and In among them, in GaO and InO, were 46 and 68% too small in HSE06, 30 and 44% in r²SCAN, and 10 and 12% in LAK. We found no measured coupling of a vacancy, or in a film.", "series": "Hyperfine couplings: single H atoms in oxygen vacancies in amorphous In–Ga–Zn oxide (In:Ga:Zn = 1:2:1)", "cell": {"name": "cell 4, site 139", "atoms_with_no_defect": "In18 Ga36 Zn18 O99", "side_Å": 12.97, "film's_density_g/cm³": 5.66}, "charge": "0", "hydrogen_is": "H on metal", "metals_about_the_vacant_site_in_the_perfect_film": "In2GaZn", "electrons": "one more than O²⁻, OH⁻, H⁻ and H₂ need", "spin's_spread": {"r²SCAN": 0.056, "LAK": 0.054, "HSE06": 0.048}, "atom_with_the_most_spin_in_its_sphere": {"r²SCAN": "In 10", "LAK": "In 10", "HSE06": "In 10"}, "nuclei,_which_are_any_H_and_the_atoms_with_the_most_spin_or_contact_density": [{"nucleus": "¹H of atom 170", "neighbours_(and_how_many_O_each_metal_has)": "Ga at 1.69 Å (4 O), In at 2.23 Å (4 O); nearest O at 2.56 and 2.69 Å", "spin_in_s,_p_and_d": {"r²SCAN": "0.037 0.003 0.000", "LAK": "0.034 0.003 0.000", "HSE06": "0.035 0.003 0.000"}, "isotropic_coupling_MHz": {"r²SCAN": 147, "LAK": 132, "HSE06": 134}, "principal_values_MHz": {"r²SCAN": [139, 141, 160], "LAK": [125, 127, 146], "HSE06": [126, 128, 148]}}, {"nucleus": "¹¹⁵In of atom 10", "neighbours": "O at 2.14, 2.15, 2.26 and 2.26 Å; H at 2.23 Å; nearest metal Zn at 3.02 Å", "from_the_defect_Å": 1.71, "in_the_perfect_film": "O at 2.06, 2.11, 2.14, 2.19, 2.22 and 2.42 Å; nearest metal Ga at 3.12 Å", "moved_from_there_Å": 0.49, "spin_in_s,_p_and_d": {"r²SCAN": "0.094 0.057 0.005", "LAK": "0.099 0.065 0.002", "HSE06": "0.114 0.059 0.006"}, "isotropic_coupling_MHz": {"r²SCAN": 2946, "LAK": 2890, "HSE06": 3245}, "principal_values_MHz": {"r²SCAN": [2881, 2885, 3072], "LAK": [2818, 2823, 3028], "HSE06": [3174, 3178, 3383]}}, {"nucleus": "⁶⁷Zn of atom 69", "neighbours": "O at 1.90, 1.94 and 1.99 Å; nearest metal Zn at 2.91 Å", "from_the_defect_Å": 1.95, "in_the_perfect_film": "O at 1.93, 1.95, 1.96 and 2.00 Å; nearest metal Zn at 2.93 Å", "moved_from_there_Å": 0.06, "spin_in_s,_p_and_d": {"r²SCAN": "0.040 0.045 0.008", "LAK": "0.042 0.047 0.008", "HSE06": "0.040 0.044 0.007"}, "isotropic_coupling_MHz": {"r²SCAN": 183, "LAK": 182, "HSE06": 174}, "principal_values_MHz": {"r²SCAN": [173, 176, 200], "LAK": [171, 174, 201], "HSE06": [165, 167, 191]}}, {"nucleus": "⁶⁹Ga of atom 29", "neighbours": "O at 1.85, 1.89, 2.06 and 2.08 Å; H at 1.69 Å; nearest metal Zn at 2.88 Å", "from_the_defect_Å": 1.69, "in_the_perfect_film": "O at 1.82, 1.83, 1.91 and 1.94 Å; nearest metal Zn at 3.16 Å", "moved_from_there_Å": 0.61, "spin_in_s,_p_and_d": {"r²SCAN": "0.026 0.029 0.008", "LAK": "0.026 0.030 0.007", "HSE06": "0.027 0.030 0.008"}, "isotropic_coupling_MHz": {"r²SCAN": 501, "LAK": 488, "HSE06": 511}, "principal_values_MHz": {"r²SCAN": [478, 481, 542], "LAK": [465, 468, 530], "HSE06": [489, 491, 555]}}, {"nucleus": "¹⁷O of atom 123", "neighbours_(and_how_many_O_each_metal_has)": "Zn at 2.03 Å (4 O), In at 2.14 Å (5 O), In at 2.15 Å (6 O), In at 2.26 Å (4 O)", "from_the_defect_Å": 3.28, "in_the_perfect_film": "Zn at 2.02 Å (4 O), In at 2.16 Å (6 O), In at 2.18 Å (5 O), In at 2.19 Å (6 O)", "moved_from_there_Å": 0.03, "spin_in_s,_p_and_d": {"r²SCAN": "0.006 0.051 0.000", "LAK": "0.006 0.053 0.000", "HSE06": "0.007 0.050 0.000"}, "isotropic_coupling_MHz": {"r²SCAN": -55.9, "LAK": -56.8, "HSE06": -58.8}, "principal_values_MHz": {"r²SCAN": [-45.8, -46.0, -76.0], "LAK": [-47.0, -47.2, -76.3], "HSE06": [-48.5, -48.6, -79.1]}}, {"nucleus": "¹⁷O of atom 95", "neighbours_(and_how_many_O_each_metal_has)": "Zn at 1.97 Å (4 O), Zn at 2.00 Å (4 O), In at 2.14 Å (4 O), In at 2.21 Å (6 O)", "from_the_defect_Å": 3.53, "in_the_perfect_film": "Zn at 1.97 Å (4 O), Zn at 2.00 Å (4 O), In at 2.11 Å (6 O), In at 2.21 Å (6 O)", "moved_from_there_Å": 0.06, "spin_in_s,_p_and_d": {"r²SCAN": "0.003 0.026 0.000", "LAK": "0.003 0.028 0.000", "HSE06": "0.004 0.027 0.000"}, "isotropic_coupling_MHz": {"r²SCAN": -28.5, "LAK": -27.7, "HSE06": -30.3}, "principal_values_MHz": {"r²SCAN": [-23.1, -23.3, -39.2], "LAK": [-22.4, -22.4, -38.4], "HSE06": [-24.7, -24.9, -41.4]}}, {"nucleus": "¹¹⁵In of atom 13", "neighbours": "O at 2.14, 2.14, 2.17, 2.18 and 2.23 Å; nearest metal Zn at 2.88 Å", "from_the_defect_Å": 4.31, "in_the_perfect_film": "O at 2.15, 2.15, 2.17, 2.18 and 2.18 Å; nearest metal Zn at 2.90 Å", "moved_from_there_Å": 0.09, "spin_in_s,_p_and_d": {"r²SCAN": "0.003 -0.001 0.001", "LAK": "0.003 -0.001 0.001", "HSE06": "0.003 -0.001 0.001"}, "isotropic_coupling_MHz": {"r²SCAN": 98.5, "LAK": 72.6, "HSE06": 84.7}, "principal_values_MHz": {"r²SCAN": [98.1, 98.4, 99.0], "LAK": [72.1, 72.4, 73.2], "HSE06": [84.3, 84.5, 85.2]}}], "ESR_pattern's_standard_deviation_mT": {"whole": {"r²SCAN": 303.3, "LAK": 297.5, "HSE06": 333.9}, "without_the_nucleus_that_adds_most": {"r²SCAN": 23.7, "LAK": 21.7, "HSE06": 23.2}}, "run_times": ["r²SCAN single point with spin, and hyperfine couplings, in VASP (171 atoms): 2,466 s on 16 vCPUs (AMD EPYC).", "LAK single point with spin, and hyperfine couplings, in VASP (171 atoms): 2,266 s on 16 vCPUs (AMD EPYC).", "HSE06 single point with spin, and hyperfine couplings, in VASP (171 atoms): 5,604 s on 32 vCPUs (AMD EPYC)."]}